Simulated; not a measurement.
{"title": "First ligand exchange, on Si(100)-(2×1), with one OH and one H on each dimer, and every OH on the same side of the row: Hf(NEtMe)₄ binds at O–H and loses NEtMe as HNEtMe", "sort": "first ligand exchange", "process": "Steps of this sort occur in a precursor's half-cycle of atomic layer deposition. These molecules and this surface are one of many combinations that were calculated for comparison, and need not be a working process.", "equation": "O–H* + Hf(NEtMe)₄ → O–Hf(NEtMe)₃* + HNEtMe", "notation": "A star marks what is bound to the surface. NEtMe is ethylmethylamido.", "surface": "Si(100)-(2×1), with one OH and one H on each dimer, and every OH on the same side of the row", "molecules": ["Hf(NEtMe)₄, tetrakis(ethylmethylamido)hafnium (TEMAH)", "HNEtMe, ethylmethylamine"], "series": [{"series": "on several surfaces: Hf(NEtMe)₄ binds at X–H and loses NEtMe as HNEtMe", "what_changes": "the surface", "here": "Si(100)-(2×1), with one OH and one H on each dimer, and every OH on the same side of the row"}, {"series": "on Si(100)-(2×1), with one OH and one H on each dimer, and every OH on the same side of the row: HfL₄ binds at O–H and loses L as HL", "what_changes": "the ligand L", "here": "NEtMe"}, {"series": "on Si(100)-(2×1), with one OH and one H on each dimer, and every OH on the same side of the row: Hf(NEtMe)₄ loses one NEtMe after another, the first as it arrives from the gas", "what_changes": "the number of ligands already lost", "here": 0}], "method": {"slab": "The slab was cut from the bulk crystal, with 7 atomic layers and an H-capped back. The lowest 2 layers and their H are held. The best arrangements from annealing with the learned potential PET-MAD-S were at most 0.01 eV lower in DFT. The cell has r²SCAN+rVV10's own lattice constants. For this record DFT relaxed all but the 32 held atoms of the slab's 84 (Si₅₆H₂₄O₄), in a periodic cell of 10.87 by 10.87 Å at 90° (1.18 nm²) that is 32.5 Å high.", "dft": "Plane-wave PAW DFT in our DFT code, with a cutoff of 540 eV (around which the plane waves fade out), a 2×2 mesh of k-points shifted from Γ by 0.5 and 0.5 of a step, Gaussian smearing of 0.01 eV and a dipole correction. Each gas is one molecule in a box, at the same cutoff. Structures were converged on r²SCAN+rVV10's own forces, to 0.03 eV/Å unless a doubt says otherwise, by our optimiser, in which a learned potential only chooses the next point. Each energy is then a single point with a search for lower electronic states, magnetic ones included. The values in HSE06-D3(BJ), rev-vdW-DF2 and RPBE are such single points on r²SCAN+rVV10's structures, and not those methods' own minima or saddles. RPBE has no dispersion term, so can put a state that dispersion binds, as it does a large adsorbed molecule, far too high.", "search": "Paths were searched with the potential PET-MAD (PET-MAD-S 1.6, learned from r²SCAN without spin), with D3(BJ) added. From 4 choices of reacting atoms it relaxed 224 poses with the bonds half made, tried to climb from 32 of them to saddles, and drove the bonds from 20 other starts, and found 40 paths, repeats included. The choices were of these sorts: at an OH bonded to one Si, with that group's own hydrogen; at an OH bonded to one Si, with that group's own hydrogen, from a start that also touches an OH bonded to one Si. A second learned potential made 186 further searches for saddles and relaxed 200 poses of the adsorbed gas. 6 of the lowest paths were then tried in DFT. The record gives one that runs downhill from the gas if there is one, and otherwise the lowest, preferring those without side reactions. A lower path, or another reaction altogether, may exist. Any barrier between the gas and the path's start wasn't searched for in DFT.", "clusters": "A value “on a cluster” is the slab's in HSE06-D3(BJ), plus the named method's less HSE06-D3(BJ)'s on C12H36HfN4OSi, which is cut from each structure around the reacting atoms, with H on its 3 cut bonds. A gas is its own cluster. Those runs are our DFT code's, all-electron and scalar-relativistic, with the functionals in x2c-TZVPPall with added diffuse functions, and with no counterpoise correction. Whatever the cluster leaves out, such as most of a molecule's binding by dispersion, stays the hybrid's. As a test of the cut, the change from r²SCAN+rVV10 to HSE06-D3(BJ) in the reaction energy differs by 0.19 eV between cluster and slab, or 12% of that value.", "warnings": "The optimiser's points go through the program's interface for dynamics, which can warn of a trajectory's energy whenever the search jumps to an unrelated structure. A real change of electronic state at a given structure shows against its single point, and is then listed as a doubt."}, "known_errors": ["This sort of step missed our check against measurements. Against 4 measured apparent activation energies, of silanes with silica's OH and of water with Al–CH₃, with zero-point terms added, r²SCAN+rVV10 was off by 0.27 eV on average (31% of their mean size), and too low in 2. On the same structures the error was 0.26 eV (30%) in HSE06-D3(BJ), 0.28 eV (33%) in rev-vdW-DF2, 0.48 eV (56%) in RPBE. Of 5 differences over 0.3 eV between those cases, r²SCAN+rVV10 had the right sign in 3, and was off by 0.45 eV (55%) on average. One reference was measured in supercritical CO₂, and one is our slope through two measured rates. No barrier of a metal precursor, or on a nitride, was checked. As a rough test of energies, one molecule's ligand exchanges in r²SCAN+rVV10 released this share of a whole cycle's measured heat, which includes the film's condensation: 72% for Al₂O₃.", "In 97 random steps of this kind, searched with one potential, a second search with twice the tries found a path more than 0.1 eV lower, or one with no barrier, in 16, where barriers averaged 0.9 eV. Three slower ones hadn't ended, and neither search can find a mechanism that wasn't among its routes.", "On our structures, mostly of non-metals, VASP's single points repeated 133 of r²SCAN+rVV10's barriers to 0.008 eV on average (1% of their mean size), and 159 reaction energies to 0.012 eV (1%). A finer k-mesh moved such values by under 0.01 eV on average (under 1%), and by 0.17 eV at most.", "Energies are electronic ones, extrapolated to no smearing, with no zero-point, thermal or entropy terms and no spin–orbit coupling. They hold for this slab and coverage, and the slab's size wasn't varied for this case."], "doubts": ["Some of these results are doubtful; see the notes after them."], "reacting_bonds": {"site_and_mechanism": "at an OH bonded to one Si, with that group's own hydrogen", "bonds_to_form": ["H84–N100", "Hf85–O83"], "bonds_to_break": ["O83–H84"], "bonds_free_to_break_or_stay": ["Hf85–N100"]}, "outcome": "No barrier was found along this path. DFT followed it downhill to the reacted state. It starts 0.45 eV below the reactants apart, with the gas's nearest atom 2.5 Å from one of the surface's. The gas can also stay whole, as the adsorbed complex, and the barrier from that is unknown. The path's largest rise is from the path's end to the products apart.", "values": [{"quantity": "barrier from the path's start to its end", "definition": "No saddle was found, in r²SCAN+rVV10. The other methods didn't test that.", "eV": {"r²SCAN+rVV10": 0.0}}, {"quantity": "largest rise", "definition": "Each method's own largest rise from one state to a later one, between the reactants and the products, among the states that it calculated, but for the adsorbed complex. In r²SCAN+rVV10 it's from the path's end to the products apart.", "eV": {"r²SCAN+rVV10": 0.74, "HSE06-D3(BJ)": 0.58, "rev-vdW-DF2": 0.58, "RPBE": 0.0, "ωB97M-V on a cluster": 0.7}, "agreement": "The slab's 3 methods with dispersion span 0.16 eV, or 22% of r²SCAN+rVV10's value."}, {"quantity": "adsorption energy", "definition": "The energy of the adsorbed complex less that of the reactants apart. It's negative where the gas binds, before it reacts. Only places near the reacting sites were searched.", "eV": {"r²SCAN+rVV10": -1.32, "HSE06-D3(BJ)": -1.35, "rev-vdW-DF2": -1.19, "RPBE": 0.87, "ωB97M-V on a cluster": -1.45}, "agreement": "The slab's 3 methods with dispersion agree on the sign, and span 0.16 eV, or 12% of r²SCAN+rVV10's value. RPBE, without dispersion, has the opposite sign to r²SCAN+rVV10."}, {"quantity": "reaction energy", "definition": "The energy of the products apart less that of the reactants apart. It's negative where the step releases energy. The surface after was relaxed from this path's end, and may not be in its lowest form.", "eV": {"r²SCAN+rVV10": -1.58, "HSE06-D3(BJ)": -1.78, "rev-vdW-DF2": -1.55, "RPBE": -0.8, "ωB97M-V on a cluster": -1.77}, "agreement": "The slab's 3 methods with dispersion agree on the sign, and span 0.23 eV, or 15% of r²SCAN+rVV10's value. RPBE, without dispersion, has the same sign as r²SCAN+rVV10."}, {"quantity": "reaction energy to the lowest product found", "definition": "The same equation's energy, to the lowest product of a separate search over sites and conformers, which a learned potential proposed and DFT relaxed. No path to that product was calculated. This case's series take this value. Its route or site, before it relaxed: at an OH bonded to one Si, with that group's own hydrogen. In it O83 is bonded to Si56 and Hf85; Hf85 is bonded to O83, N88, N112, N124 and C113.", "eV": {"r²SCAN+rVV10": -1.75, "HSE06-D3(BJ)": -1.88, "rev-vdW-DF2": -1.67, "RPBE": -0.81}, "agreement": "The slab's 3 methods with dispersion agree on the sign, and span 0.21 eV, or 12% of r²SCAN+rVV10's value. RPBE, without dispersion, has the same sign as r²SCAN+rVV10."}, {"quantity": "reaction energy before anything leaves", "definition": "The energy of the path's end less that of the reactants apart.", "eV": {"r²SCAN+rVV10": -2.32, "HSE06-D3(BJ)": -2.36, "rev-vdW-DF2": -2.13, "RPBE": -0.09, "ωB97M-V on a cluster": -2.47}, "agreement": "The slab's 3 methods with dispersion agree on the sign, and span 0.23 eV, or 10% of r²SCAN+rVV10's value. RPBE, without dispersion, has the same sign as r²SCAN+rVV10."}, {"quantity": "desorption energy of what leaves", "definition": "The energy of the products apart less that of the path's end. It includes the surface's relaxation afterwards, and no barrier to it was searched for.", "eV": {"r²SCAN+rVV10": 0.74, "HSE06-D3(BJ)": 0.58, "rev-vdW-DF2": 0.58, "RPBE": -0.71, "ωB97M-V on a cluster": 0.7}, "agreement": "The slab's 3 methods with dispersion agree on the sign, and span 0.16 eV, or 22% of r²SCAN+rVV10's value. RPBE, without dispersion, has the opposite sign to r²SCAN+rVV10."}], "states": {"about": "All of these are r²SCAN+rVV10's, unless a key names another method. An atom's number is its place in the cell, and a bonded neighbour is any atom within about 1.3 times the sum of the covalent radii, which at a saddle can be a mere contact. Energies count from the surface before the step, with any arriving gas far away. Stiff vibrations are the harmonic ones above 1300 cm⁻¹, of the atoms around the reacting bonds alone. Bader's charges are left out where their basins were doubtful, and on a slab with covalent bonds between like atoms, where their signs can mislead. Löwdin's are on another scale, and are too positive by the electrons that their orbitals miss, as their mean shows. A slab's gap and edges are those of the whole thin slab at its k-points, surface states and underside included, so they aren't the material's own. Those points omit Γ, so they can overstate even the slab's gap, and serve only to compare states. Where a molecule has no bound empty level, its LUMO is a state of its box. The dipole is the whole cell's, and is positive where its positive end is on top.", "in_order": [{"state": "the surface before the step", "is": "a minimum", "lengths_Å": {"O83–H84": 0.96}, "stiff_vibrations_per_cm": [3815], "bonded_neighbours_Å": {"O83": "H84 0.96, Si56 1.67", "H84": "O83 0.96"}, "loewdin_charges_e": {"O83": -0.75, "H84": 0.43, "mean of all atoms": 0.04}, "gap_eV": {"r²SCAN+rVV10": 1.54, "HSE06-D3(BJ)": 1.99}, "band_edges_from_the_vacuum_eV": {"r²SCAN+rVV10": {"highest_filled": -4.92, "lowest_empty": -3.38}, "HSE06-D3(BJ)": {"highest_filled": -5.22, "lowest_empty": -3.23}}, "dipole_e_Å": 0.22}, {"state": "the arriving gas", "is": "a molecule of HfC₁₂H₃₂N₄", "lengths_Å": {"Hf85–N100": 2.03}, "bonded_neighbours_Å": {"Hf85": "N100 2.03, N88 2.04, N124 2.05, N112 2.05", "N100": "C99 1.45, C101 1.45, Hf85 2.03"}, "loewdin_charges_e": {"Hf85": 1.3, "N100": -0.44, "mean of all atoms": 0.03}, "homo_lumo_gap_eV": {"r²SCAN+rVV10": 4.32, "HSE06-D3(BJ)": 4.78}}, {"state": "the adsorbed complex", "is": "a minimum off the path, the lowest that was found with the gas whole, which may lie at another site", "energy_eV": -1.32, "lengths_Å": {"Hf85–N100": 2.08, "Hf85–O83": 2.44, "N88–H82": 1.69}, "bonded_neighbours_Å": {"H82": "O81 1.02", "O83": "H84 0.98, Si56 1.70, Hf85 2.44", "Hf85": "N124 2.05, N112 2.05, N100 2.08, N88 2.13, O83 2.44", "N88": "C89 1.47, C87 1.47, Hf85 2.13", "N100": "C101 1.45, C99 1.46, Hf85 2.08"}, "loewdin_charges_e": {"H82": 0.36, "O83": -0.71, "Hf85": 1.32, "N88": -0.46, "N100": -0.46, "mean of all atoms": 0.04}, "gap_eV": {"r²SCAN+rVV10": 1.19, "HSE06-D3(BJ)": 1.91}, "dipole_e_Å": 0.19}, {"state": "the path's start", "is": "no minimum, but the point from which DFT's free relaxation began, as the potential's search placed it", "energy_eV": -0.45, "lengths_Å": {"H84–N100": 3.0, "Hf85–O83": 4.19, "O83–H84": 0.97, "Hf85–N100": 2.05}}, {"state": "the path's end", "is": "a minimum", "energy_eV": -2.32, "lengths_Å": {"H84–N100": 1.02, "Hf85–O83": 2.07, "O83–H84": 2.2, "Hf85–N100": 2.39}, "bonded_neighbours_Å": {"O83": "Si56 1.62, Hf85 2.07", "H84": "N100 1.02", "Hf85": "N112 2.01, N88 2.09, N124 2.11, N100 2.39, O83 2.07", "N100": "H84 1.02, C101 1.48, C99 1.49, Hf85 2.39"}, "loewdin_charges_e": {"O83": -0.8, "H84": 0.33, "Hf85": 1.39, "N100": -0.35, "mean of all atoms": 0.04}, "gap_eV": {"r²SCAN+rVV10": 1.5, "HSE06-D3(BJ)": 1.96}, "dipole_e_Å": 0.62}, {"state": "the surface after the step", "is": "a minimum", "lengths_Å": {"Hf85–O83": 1.94}, "bonded_neighbours_Å": {"O83": "Si56 1.63, Hf85 1.94", "Hf85": "O83 1.94, N112 2.02, N88 2.03, N124 2.07"}, "loewdin_charges_e": {"O83": -0.73, "Hf85": 1.4, "mean of all atoms": 0.04}, "gap_eV": {"r²SCAN+rVV10": 1.53, "HSE06-D3(BJ)": 1.98}, "band_edges_from_the_vacuum_eV": {"r²SCAN+rVV10": {"highest_filled": -4.43, "lowest_empty": -2.91}, "HSE06-D3(BJ)": {"highest_filled": -4.72, "lowest_empty": -2.75}}, "dipole_e_Å": 0.53}, {"state": "the leaving gas", "is": "a molecule of C₃H₉N", "lengths_Å": {"H84–N100": 1.01}, "bonded_neighbours_Å": {"H84": "N100 1.01", "N100": "H84 1.01, C101 1.45, C99 1.45"}, "loewdin_charges_e": {"H84": 0.3, "N100": -0.41, "mean of all atoms": 0.04}, "homo_lumo_gap_eV": {"r²SCAN+rVV10": 5.15, "HSE06-D3(BJ)": 5.6}}]}, "structures": {"about": "Positions in Å of the reacting groups and the atoms that hold them, with the vacuum along +z. The slab is periodic in its plane, so two bonded atoms may be printed a cell apart. The minima and saddles are r²SCAN+rVV10's.", "the path's start": "Si56 11.37 2.20 15.00; O83 10.80 2.51 16.54; H84 11.40 2.89 17.19; Hf85 10.55 2.08 20.69; C86 8.76 3.74 23.94; C87 10.15 3.55 23.33; N88 10.38 2.25 22.73; C89 10.39 1.17 23.70; H90 7.99 3.57 23.19; H91 8.59 3.04 24.77; H92 8.65 4.75 24.34; H93 10.91 3.74 24.11; H94 10.31 4.32 22.57; H95 10.70 0.24 23.22; H96 11.09 1.38 24.52; H97 9.41 0.99 24.16; C98 13.49 4.27 21.71; C99 13.15 3.79 20.29; N100 11.71 3.65 20.07; C101 11.05 4.93 19.86; H102 13.07 3.58 22.45; H103 13.08 5.26 21.90; H104 14.57 4.32 21.87; H105 13.57 4.47 19.55; H106 13.62 2.81 20.12; H107 11.22 5.64 20.68; H108 9.96 4.79 19.79; H109 11.38 5.40 18.93; C110 10.70 -2.10 20.52; C111 11.02 -0.87 19.67; N112 11.45 0.29 20.43; C113 12.75 0.13 21.07; H114 9.94 -1.86 21.27; H115 11.59 -2.47 21.04; H116 10.33 -2.91 19.89; H117 11.78 -1.13 18.92; H118 10.12 -0.59 19.11; H119 13.02 1.04 21.61; H120 13.55 -0.07 20.33; H121 12.76 -0.68 21.80; C122 7.02 3.86 19.67; C123 7.93 2.85 18.98; N124 8.67 2.00 19.90; C125 7.83 1.05 20.61; H126 6.52 4.50 18.94; H127 7.59 4.51 20.34; H128 6.24 3.37 20.26; H129 8.65 3.38 18.35; H130 7.33 2.23 18.30; H131 7.30 0.38 19.93; H132 7.09 1.53 21.27; H133 8.45 0.41 21.26", "the path's end": "Si56 11.36 2.22 15.08; O83 10.98 2.60 16.61; H84 12.43 3.99 17.51; Hf85 10.74 2.20 18.62; C86 8.52 3.94 21.85; C87 9.82 4.00 21.05; N88 10.36 2.73 20.61; C89 10.57 1.82 21.72; H90 7.74 3.42 21.29; H91 8.65 3.43 22.81; H92 8.17 4.95 22.07; H93 10.57 4.54 21.67; H94 9.64 4.63 20.18; H95 11.08 0.92 21.39; H96 11.19 2.29 22.51; H97 9.64 1.51 22.21; C98 13.45 4.13 20.69; C99 13.53 4.00 19.19; N100 12.22 4.08 18.50; C101 11.62 5.42 18.62; H102 12.76 3.41 21.12; H103 13.13 5.13 20.99; H104 14.44 3.96 21.12; H105 14.19 4.77 18.77; H106 13.97 3.03 18.91; H107 11.39 5.64 19.66; H108 10.70 5.46 18.03; H109 12.30 6.18 18.23; C110 10.89 -1.89 19.26; C111 11.30 -0.80 18.27; N112 11.69 0.45 18.89; C113 12.93 0.35 19.63; H114 10.11 -1.53 19.93; H115 11.73 -2.24 19.86; H116 10.49 -2.75 18.71; H117 12.11 -1.18 17.63; H118 10.45 -0.61 17.60; H119 13.19 1.32 20.08; H120 13.77 0.05 18.98; H121 12.87 -0.37 20.46; C122 7.20 3.72 18.27; C123 7.85 2.61 17.44; N124 8.74 1.71 18.19; C125 8.02 1.01 19.26; H126 6.58 4.34 17.63; H127 7.95 4.36 18.74; H128 6.57 3.31 19.06; H129 8.44 3.05 16.63; H130 7.06 2.02 16.97; H131 7.14 0.50 18.85; H132 7.69 1.67 20.07; H133 8.67 0.25 19.70"}, "notes_on_the_results": {"doubts": ["In the adsorbed complex the molecule comes within 2.9 Å of its periodic image, so the values are those of a crowded layer."]}, "run_times": ["search for the step's paths with the learned potential PET-MAD and D3(BJ) (133 atoms): 7,431 s on 16 vCPUs (AMD EPYC).", "first guesses at the step's saddles with the learned potential PET-MAD and D3(BJ) (133 atoms): 383 s on 16 vCPUs (Intel Xeon).", "searches for saddles and their ends with a learned potential, and not DFT, 3 runs (133 atoms): 23 to 165 s each on one shared H100.", "turning groups about their bonds, with no energies: 5 s on 4 vCPUs (Intel Xeon).", "relaxations with a learned potential, and not DFT, 2 runs (120 to 133 atoms): 48 to 62 s each on one shared H100.", "checks of the proposed structures with the learned potential PET-MAD and D3(BJ), 2 runs (133 atoms): 106 to 405 s each on 8 vCPUs (AMD EPYC, Intel Xeon).", "r²SCAN+rVV10 relaxation in our DFT code, with the learned potential PET-MAD choosing the steps, 10 runs (84 to 133 atoms): 57 to 431 s each on 16 vCPUs (AMD EPYC, Intel Xeon).", "r²SCAN+rVV10 single point in our DFT code, with a search for lower electronic states, 12 runs (84 to 133 atoms): 81 to 232 s each on 16 vCPUs (AMD EPYC).", "r²SCAN+rVV10 relaxation of a molecule in our DFT code, with the learned potential PET-MAD choosing the steps (49 atoms): 60 s on 16 vCPUs (AMD EPYC).", "r²SCAN+rVV10 single point of a molecule in our DFT code, with a search for lower electronic states (49 atoms): 68 s on 16 vCPUs (AMD EPYC).", "r²SCAN+rVV10 search for saddles and their ends in our DFT code, with the learned potential PET-MAD choosing the steps (133 atoms): 5,218 s on 16 vCPUs (Intel Xeon).", "search for the lowest product with the learned potential PET-MAD and D3(BJ) (133 atoms): 551 s on 16 vCPUs (Intel Xeon).", "r²SCAN+rVV10 relaxation of a molecule in our DFT code, with the learned potential PET-MAD choosing the steps, 2 runs (13 atoms): 34 to 42 s each on 8 vCPUs (AMD EPYC).", "r²SCAN+rVV10 single point of a molecule in our DFT code, with a search for lower electronic states, 2 runs (13 atoms): 31 to 32 s each on 8 vCPUs (AMD EPYC).", "rev-vdW-DF2 single point in our DFT code, with a search for lower electronic states, 2 runs (84 to 120 atoms): 54 to 90 s each on 16 vCPUs (AMD EPYC).", "RPBE single point in our DFT code, with a search for lower electronic states, 2 runs (84 to 120 atoms): 51 to 67 s each on 16 vCPUs (AMD EPYC).", "HSE06-D3(BJ) single point in our DFT code, with a search for lower electronic states, 2 runs (84 to 120 atoms): 17 to 28 s each on one H200.", "ωB97M-V single point in our DFT code, with a search for lower electronic states (120 atoms): 78 s on one H200.", "rev-vdW-DF2 single point of a molecule in our DFT code, with a search for lower electronic states (49 atoms): 34 s on 16 vCPUs (AMD EPYC).", "RPBE single point of a molecule in our DFT code, with a search for lower electronic states (49 atoms): 22 s on 16 vCPUs (AMD EPYC).", "HSE06-D3(BJ) single point of a molecule in our DFT code, with a search for lower electronic states (49 atoms): 12 s on one H200.", "rev-vdW-DF2 single point of a molecule in our DFT code, with a search for lower electronic states (13 atoms): 39 s on 8 vCPUs (AMD EPYC).", "RPBE single point of a molecule in our DFT code, with a search for lower electronic states (13 atoms): 20 s on 8 vCPUs (AMD EPYC).", "HSE06-D3(BJ) single point of a molecule in our DFT code, with a search for lower electronic states (13 atoms): 33 s on 8 vCPUs (AMD EPYC).", "rev-vdW-DF2 single points on 3 structures in our DFT code, with a search for lower electronic states (133 atoms): 294 s on 16 vCPUs (Intel Xeon).", "RPBE single points on 3 structures in our DFT code, with a search for lower electronic states (133 atoms): 257 s on 16 vCPUs (AMD EPYC).", "HSE06-D3(BJ) single points on 3 structures in our DFT code, with a search for lower electronic states (133 atoms): 59 s on one H200.", "r²SCAN+rVV10 force constants by finite differences in our DFT code, 5 runs (49 to 133 atoms): 204 to 1,531 s each on 16 vCPUs (AMD EPYC, Intel Xeon).", "r²SCAN+rVV10 force constants by finite differences in our DFT code (13 atoms): 264 s on 8 vCPUs (AMD EPYC).", "single points of a molecule or a capped cluster in HSE06-D3(BJ), ωB97M-V, r²SCAN+rVV10, in a triple-zeta basis, in our DFT code, 4 runs (6 to 49 atoms): 6 to 159 s each on 8 vCPUs (AMD EPYC).", "single points of a molecule or a capped cluster in HSE06-D3(BJ), ωB97M-V, r²SCAN+rVV10, in a triple-zeta basis, in our DFT code, 2 runs (55 atoms): 110 to 122 s each on 16 vCPUs (AMD EPYC)."]}